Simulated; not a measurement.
{"formula": "CeOs4P12", "space_group": "Im-3", "property": "relaxed structure and ground state", "method": {"name": "PBE", "program": "dft", "in_general": "The crystal is relaxed with density functional theory in a plane-wave PAW code, using PBE, a GGA functional, with spin. DFT starts from a learned potential's guess (PET-MAD or PET-OMat) where that lies near the starting structure, and from the starting structure too where the guess goes far. A few collinear magnetic orders are tried wherever a moment survives, and the relaxation keeps the starting symmetry unless such an order lowers it. All this is at 0 K, for perfectly ordered crystals, without zero-point energy, spin–orbit coupling, a Hubbard U or long-range dispersion forces."}, "notes": ["Ce's 4f electrons are in the valence. Functionals often place such levels poorly, and we haven't tested PBE on them."], "structure": {"cell": {"a": 8.119}, "sites": [["Ce", "2a", 0, 0, 0], ["Os", "8c", 0.25, 0.25, 0.25], ["P", "24g", 0, 0.1433, 0.3549]], "relaxed_in": "PBE", "starting_structure": "a calculated one from the Materials Project", "before_relaxation": {"space_group": "Im-3", "cell": {"a": 8.084}, "sites": [["Ce", "2a", 0, 0, 0], ["Os", "8c", 0.25, 0.25, 0.25], ["P", "24g", 0, 0.143, 0.3555]]}}, "values": {"volume_Å3_per_atom": 15.74, "density_g_per_cm3": 7.9, "formation_energy_eV_per_atom": -0.651, "band_gap_eV": 0.23, "least_direct_gap_eV": 0.23, "magnetic_order": "none"}, "notes_on_the_results": {"notes": ["Relaxed CeOs₄P₁₂: space group Im-3, 17 atoms in the primitive cell, 15.74 Å³ per atom, 7.90 g/cm³", "Neighbours: Ce has 12 P at 3.11 Å and 8 Os at 3.52 Å. Os has 6 P at 2.37 Å and 2 Ce at 3.52 Å [OsP₆ octahedron, angles 83 to 97°]. P has 2 P at 2.33 and 2.36 Å, 2 Os at 2.37 Å and 1 Ce at 3.11 Å.", "Formation energy: −0.651 eV per atom, from fcc Ce (space group Fm-3m), hcp Os (space group P6_3/mmc) and black P (space group Cmce; measured enthalpies usually start from red P or else from white P, which lies higher).", "Magnetism: no moments. No lower state came from starting with parallel or opposed spins.", "Band gap (PBE): 0.23 eV, direct, at Γ."]}, "run_times": {"this_calculation": ["PBE single point, 7 runs: from 2 s (17 atoms, 4×4×4 k-mesh, light settings) to 21 s (17 atoms, 32 k-points, spin-polarised) on 4 vCPUs (AMD EPYC), summing to 77 s.", "PBE single point (34 atoms, 32 k-points, spin-polarised, light settings): 28 s on 16 vCPUs (AMD EPYC).", "PBE relaxation (17 atoms, 5×5×5 k-mesh, 5 steps): 20 s on 4 vCPUs (AMD EPYC).", "PBE single point with band energies, 2 runs (17 atoms, 5×5×5 k-mesh): 3 s (bands at 2 k-points) and 8 s (bands at 35 k-points) on 4 vCPUs (AMD EPYC).", "Together these used 15 vCPU-minutes."]}}